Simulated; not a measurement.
{"formula": "Pd5Pt6In", "space_group": "Immm", "property": "electric field gradients and quadrupole couplings", "method": {"name": "r²SCAN", "program": "our DFT code", "known_error": "In our tests on 74 crystals, 83 quadrupole couplings of various elements lay typically 10% from the measured ones, and within 25% four times in five, though small ones can be far off."}, "notes": ["The gradients are for atoms at rest. Vzz is the tensor's principal value of largest size. A coupling is the size of eQVzz/h, for the isotope's tabulated quadrupole moment Q (Stone, IAEA, INDC(NDS)-0833, 2021). A site's number counts its element's sites in the structure's order. The gradients are calculated with harder PAW data than usual, which can change the gradients at elements other than Pt by about a tenth.", "Spin–orbit coupling is left out, which can move the gradients at and beside Pt and In. In our tests it moved some heavy elements' by next to nothing, and Bi's in Bi₂Se₃ by over half."], "caution": "Some of these results are doubtful; see the notes after them.", "values": {"sites": {"Pd1": {"Vzz_1e21_V_per_m2": -2.2, "asymmetry": 0.55, "isotope": "105Pd", "quadrupole_coupling_size_MHz": 35.1, "highest_NQR_line_MHz": 10.0}, "Pd2": {"Vzz_1e21_V_per_m2": 1.31, "asymmetry": 0.83, "isotope": "105Pd", "quadrupole_coupling_size_MHz": 21.0, "highest_NQR_line_MHz": 5.71}, "Pd3": {"Vzz_1e21_V_per_m2": 2.24, "asymmetry": 0.47, "isotope": "105Pd", "quadrupole_coupling_size_MHz": 35.8, "highest_NQR_line_MHz": 10.3}, "In": {"Vzz_1e21_V_per_m2": null}}}, "structure": {"cell": {"a": 3.92, "b": 8.009, "c": 11.776}, "sites": [["Pd", "2a", 0, 0, 0], ["Pd", "4i", 0, 0, 0.3353], ["Pd", "4j", 0.5, 0, 0.1673], ["Pt", "4h", 0, 0.2554, 0.5], ["Pt", "8l", 0, 0.2473, 0.1678], ["In", "2d", 0.5, 0, 0.5]], "relaxed_in": "r²SCAN", "starting_structure": "a calculated one from the Alexandria database"}, "ground_state": {"method": "r²SCAN", "program": "our DFT code", "energy_above_hull_meV_per_atom": 15, "magnetic_order": "none"}, "notes_on_the_results": {"notes": ["In 10²¹ V/m², Vzz comes out as +0.2 (asymmetry 0.22) at In. That isn't given as a value, since it changes much with the k-points.", "At Pt1, a coarser mesh of k-points changes the gradient by 10%.", "At Pt2, a coarser mesh of k-points changes the gradient by 19%.", "By Löwdin's projections, Pt1's d orbitals hold 9.02 electrons, and dxy + dx²−y² − (dxz + dyz)/2 − dz² is +0.03, with z along the axis of Vzz; Pt2's d orbitals hold 9.00 electrons, and dxy + dx²−y² − (dxz + dyz)/2 − dz² is −0.04, with z along the axis of Vzz. These counts move charge from anions to cations, so they compare only between sites with like neighbours, and to about 0.03 electron. A positive imbalance makes Vzz more positive, but uneven p orbitals, which aren't counted, often outweigh it.", "The gradient at Pd1, Pd2, Pd3, Pt1 and Pt2 is what is left of large parts that cancel. In our repeats of gradients over 0.3 × 10²¹ V/m² that passed our other checks, our DFT code's and VASP's sizes differed by over a quarter at 3 of 36 sites of Pd and 12 of 55 of Pt.", "At Pd1, Pd2 and Pd3, a coarser mesh of k-points may change the gradient by up to a quarter, or by 0.04 × 10²¹ V/m² where it is small.", "Where the asymmetry is near 1, Vzz's sign and axis say little."]}, "run_times": {"this_property": ["Our DFT code, r²SCAN single point with electric field gradients, 2 runs (12 atoms, 800 eV cutoff): 27 s (540 k-points) and 61 s (1,080 k-points) on 16 vCPUs (AMD EPYC).", "Our DFT code, r²SCAN single point (12 atoms, 540 k-points): 15 s on 16 vCPUs (AMD EPYC).", "Together these used 27 vCPU-minutes."]}}